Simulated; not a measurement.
{"formula": "Cs2WCl2F4", "space_group": "C2/m", "property": "orbital make-up of the electronic states", "method": {"name": "r²SCAN+U+rVV10 (U = 3 eV on W), with Löwdin's projections of the states", "program": "our DFT code", "known_error": "In our tests on eleven compounds of Cr to Ni, VASP's U, which acts on other orbitals than our DFT code's, gave the d states 1 to 9 points more of the valence edge, in one made the lowest empty state another band's, and moved the d states' centre up by up to 0.4 eV and the anion's p down by up to 0.6 in the five where those were compared, while another choice of orbitals often changes a share by 10 to 60% of itself."}, "notes": ["Our DFT code projects the states on free atoms' orbitals, made orthogonal by Löwdin's method, and our own script averages over energy, so counts and shares are approximate.", "A shell's centre is the mean energy of the middle 80% of its filled states, over all its element's atoms, and its marks are the means around their 10% and 90% points. Its count includes its share of the bonds, so a formally empty shell has one too.", "What a shell has below the lowest energy that is counted, as in the 2s bands of N, O and F, is left out, so its count can be short.", "Energies are from the valence-band top, and states are counted down to −12 eV, or −17 for Cs 5p. A shell may have gaps between its marks, so its centre is a mean and needn't be a level. Weight in a distant band can pull a mark far out, and the centre too.", "The U lowers the filled states of the shell that it acts on and raises the empty ones, so these figures depend on its size.", "The shares of the highest filled and the lowest empty state are means over any states that are degenerate with them. Those within 0.3 eV can differ, since a flatter band nearby can outweigh that state.", "The rest of the states lies in shells that aren't named, such as most elements' outer s, or in no orbital, as between the atoms. Most metals' empty p shells aren't projected on, so their neighbours' counts and shares take in part of that weight.", "The empty d shell of Cs isn't projected on, so the other atoms' shares take in part of that weight.", "These states are calculated without spin–orbit coupling, which would split Cs 5p and W 5d.", "The remaining notes are on the crystal's structure and ground state.", "The magnetic orders were compared without spin–orbit coupling, which is strong on W, and can change which is lowest.", "r²SCAN+U+rVV10 can choose the wrong magnetic order, or give one to a crystal that really has none."], "caution": "The crystal's structure or ground state is in some doubt; see the notes after the results.", "values": {"filled_shells": {"Cs 5p": {"electrons_per_atom": 6.0, "centre_eV": -7.26, "lower_mark_eV": -7.7, "upper_mark_eV": -6.1}, "W 5d": {"electrons_per_atom": 3.5, "centre_eV": -3.69, "lower_mark_eV": -6.4, "upper_mark_eV": -0.1}, "Cl 3p": {"electrons_per_atom": 5.6, "centre_eV": -2.67, "lower_mark_eV": -4.7, "upper_mark_eV": -1.9}, "F 2p": {"electrons_per_atom": 5.6, "centre_eV": -4.62, "lower_mark_eV": -6.2, "upper_mark_eV": -3.3}}, "shares_within_0.3_eV_of_the_valence_band_top_percent": {"W 5d": 56, "Cl 3p": 21, "F 2p": 20, "the rest": 3}, "shares_within_0.3_eV_of_the_conduction_band_bottom_percent": {"W 5d": 76, "F 2p": 20, "the rest": 4}, "shares_of_the_highest_filled_state_percent": {"W 5d": 54, "Cl 3p": 22, "F 2p": 21, "the rest": 2}, "shares_of_the_lowest_empty_state_percent": {"W 5d": 75, "F 2p": 19, "the rest": 6}}, "structure": {"cell": {"a": 11.971, "b": 6.62, "c": 5.246, "beta": 93.43}, "sites": [["Cs", "4i", 0.3573, 0, 0.3115], ["W", "2a", 0, 0, 0], ["Cl", "4i", 0.1758, 0, 0.788], ["F", "8j", 0.061, 0.2139, 0.2245]], "relaxed_in": "r²SCAN+U+rVV10 (U = 3 eV on W)", "starting_structure": "a calculated one from the Alexandria database"}, "ground_state": {"method": "r²SCAN+U+rVV10", "program": "our DFT code", "energy_above_hull_meV_per_atom": 4, "magnetic_order": "antiferromagnetic"}, "notes_on_the_results": {"notes": ["The highest energy at which Cs 5p holds most of the states is −6.88 eV, and the next band begins 0.45 eV above that.", "The remaining notes are on the crystal's structure and ground state.", "The electrons with a U may settle in several states, and this is the lowest that a search found in this cell.", "The gap in r²SCAN+U+rVV10 may be too narrow, but a U on Mo or W can also open a gap in a crystal that is really a metal."]}, "run_times": {"this_property": ["Our DFT code, r²SCAN+U+rVV10 single point with density of states (18 atoms, 60 k-points, 495-point k-mesh for the density of states, spin-polarised): 2.0 min on 16 vCPUs (Intel Xeon)."]}}